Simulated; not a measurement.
{"formula": "Cs2AgCuF6", "space_group": "I4/mmm", "property": "Bader charges", "method": {"name": "r²SCAN+U (U = 3 eV on Cu), with Bader's analysis of the density", "program": "our DFT code", "known_error": "In our tests on over 100 crystals, our DFT code's and VASP's mean charges of an element differed by 0.01 e in the median, and by about 0.3 e at most, in perchlorates, where our DFT code's match a calculation with all the electrons."}, "notes": ["A Bader charge is not an oxidation state: in a salt it's usually smaller, and in an alloy it also counts how the atoms share the space.", "Our own script averages the atoms' charges, and gives any maximum of the density on a bond between two like atoms of a non-metal or metalloid to those atoms.", "The remaining notes are on the crystal's structure and ground state.", "r²SCAN+U can choose the wrong magnetic order, or give one to a crystal that really has none.", "Where Cu is beyond divalent, the gap and the moments can be false: r²SCAN with a U gave both to LaCuO₃, whose films are paramagnetic metals (Wang et al., arXiv:2504.07369, 2025)."], "caution": "The crystal's structure or ground state is in some doubt; see the notes after the results.", "values": {"mean_charges_e": {"Cs": 0.92, "Ag": 1.22, "Cu": 1.42, "F": -0.75}, "mean_basin_volumes_Å3": {"Cs": 30.0, "Ag": 15.3, "Cu": 9.3, "F": 13.6}}, "structure": {"cell": {"a": 6.1, "c": 8.943}, "sites": [["Cs", "4d", 0, 0.5, 0.25], ["Ag", "2a", 0, 0, 0], ["Cu", "2b", 0, 0, 0.5], ["F", "4e", 0, 0, 0.2293], ["F", "8h", 0.278, 0.278, 0]], "relaxed_in": "r²SCAN+U (U = 3 eV on Cu)", "starting_structure": "a calculated one from the Open Quantum Materials Database"}, "ground_state": {"method": "r²SCAN+U", "program": "our DFT code", "energy_above_hull_meV_per_atom": 9, "magnetic_order": "antiferromagnetic"}, "notes_on_the_results": {"notes": ["The remaining notes are on the crystal's structure and ground state.", "The crystal has moments on Ag, which has no U, and in our tests on such compounds so narrow a gap in r²SCAN+U was typically a seventh of HSE06's."]}, "run_times": {"this_property": ["Our DFT code, r²SCAN+U single point with Bader charges (20 atoms, 108 k-points, spin-polarised): 16 s on 16 vCPUs (AMD EPYC)."]}}